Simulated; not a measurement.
{"formula": "Y2Pd8As", "space_group": "P4/mmm", "property": "relaxed structure and formation energy", "method": {"name": "r²SCAN", "program": "dft", "known_error": "On alloys and other crystals with few anions or none in our tests, it missed measured formation enthalpies by 0.05 eV per atom and volumes by 1.5% on average. Its competing phases and elements may have used any of our builds. Put on one zero, their energies agreed within 0.13 meV per atom in nine of ten, but about one magnetic run in fifty ended in another state."}, "notes": ["A learned potential took the relaxation's first steps, and DFT finished it. No distortion of lower symmetry was looked for, except any that an order of spins or orbitals brings, so the crystal may be unstable against one.", "The hull is built from a list of measured and predicted phases of these elements, in the same method. Most of those were relaxed by a learned potential and then loosely by DFT, which in a few left the potential's cell as it was.", "In our tests the cohesive energies of 22 transition metals missed by 0.4 eV per atom on average, and a compound carries its elements' errors in proportion.", "The states at the Fermi level are averaged over about 0.1 eV.", "A label such as Pd1 counts that element's sites, in the structure's order.", "The formation energy is relative to hcp Y (ferromagnetic in r²SCAN, unlike the real metal; the moments lower that metal by about 40 meV per Y atom), fcc Pd (ferromagnetic in r²SCAN, unlike the real metal; the moments lower that metal by about 10 meV per Pd atom) and black As (not its usual form).", "Our list of phases has no other structure of this formula, so none was compared."], "values": {"formation_energy_eV_per_atom": -0.795, "energy_above_hull_meV_per_atom": 0, "cohesive_energy_eV_per_atom": 4.79, "band_gap_eV": 0.0, "states_at_fermi_level_per_eV_per_atom": 0.21, "unenhanced_sommerfeld_coefficient_mJ_per_K2_per_mol_of_atoms": 0.48, "density_g_per_cm3": 9.82, "volume_Å3_per_atom": 16.97, "magnetic_order": "none", "dimensions_of_bonding": 3, "is_polar": false, "nearest_neighbours_Å": {"Pd–As": 2.51, "Y–Pd": 2.87, "Pd–Pd": 2.89}, "neighbours": {"Y": "12 Pd (4 at 2.87, 4 at 2.89 and 4 at 2.93 Å) [cuboctahedron]", "Pd1": "4 Y at 2.87 Å and 8 Pd at 2.89 Å [cuboctahedron]", "Pd2": "8 Pd (4 at 2.89 and 4 at 2.92 Å) and 4 Y at 2.89 Å [cuboctahedron]", "Pd3": "2 As at 2.51 Å (109° apart), 7 Pd (4 at 2.89 and 3 at 2.92 Å) and 2 Y at 2.93 Å", "As": "8 Pd at 2.51 Å [AsPd₈ cube]"}, "lowest_mixture_of_other_formulas": [{"formula": "YPd5As", "space_group": "P4/mmm", "share_of_atoms": 0.636, "formation_energy_eV_per_atom": -0.723, "structure_is_from": "Alexandria"}, {"formula": "YPd3", "space_group": "Pm-3m", "share_of_atoms": 0.364, "formation_energy_eV_per_atom": -0.883, "structure_is_from": "the Materials Project"}], "energy_above_that_mixture_meV_per_atom": -13}, "structure": {"cell": {"a": 4.092, "c": 11.147}, "sites": [["Y", "2g", 0, 0, 0.3193], ["Pd", "2e", 0, 0.5, 0.5], ["Pd", "2h", 0.5, 0.5, 0.3175], ["Pd", "4i", 0, 0.5, 0.1311], ["As", "1c", 0.5, 0.5, 0]], "relaxed_in": "r²SCAN", "before_relaxation": {"source": "a guess, made by putting other elements into another crystal's structure, and relaxing or resizing it with learned potentials", "space_group": "P4/mmm", "cell": {"a": 4.08, "c": 11.275}, "sites": [["Y", "2g", 0, 0, 0.3186], ["Pd", "2e", 0, 0.5, 0.5], ["Pd", "2h", 0.5, 0.5, 0.318], ["Pd", "4i", 0, 0.5, 0.1314], ["As", "1c", 0.5, 0.5, 0]]}}, "notes_on_the_results": {"notes": ["The relaxed crystal is itself among the listed phases, one built by analogy with a form of Pt₈In₂As.", "No lower state came from starting with parallel spins."]}, "run_times": {"relaxation_and_ground_state": ["The learned potential PET-MAD, first guess at the structure, which DFT may not use (11 atoms): 12 s on 4 vCPUs (AMD EPYC).", "r²SCAN single point, 5 runs (11 atoms): from 10 s (196 k-points, light settings) to 20 s (432 k-points) on 4 vCPUs (AMD EPYC), summing to 79 s.", "r²SCAN relaxation (11 atoms, 196 k-points, 5 steps): 9 s on 16 vCPUs (AMD EPYC).", "r²SCAN single point with band energies (11 atoms, 256 k-points, bands at 115 k-points): 12 s on 16 vCPUs (AMD EPYC).", "Together these used 12 vCPU-minutes."]}}